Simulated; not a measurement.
{"formula": "Tl4AtBr3", "space_group": "Cmmm", "property": "refractive index and optical absorption", "method": {"name": "r²SCAN+rVV10 by independent particles, moved to HSE06's gap, without excitons, local fields, phonons or spin–orbit coupling", "program": "dft", "known_error": "In our tests on 54 crystals with direct gaps over 1.2 eV, it missed the refractive index measured below the gap by 3% on average, while Abbe numbers were about a quarter too high, and absorption near the edge was often only half the measured."}, "notes": ["If p, d or f levels of Tl and At form a band edge, spin–orbit coupling mixes them, which can brighten a weak or forbidden transition, though not one that parity forbids, and can shrink the spread between polarisations.", "The onsets share the error of HSE06's gap. In our tests on ten halides of Tl or Pb, HSE06 without spin–orbit coupling missed the measured gap by 0.3 eV on average, either way.", "In our tests on five halides of Tl or Pb, HSE06's gap with the coupling was 0.4 to 1.0 eV narrower than the measured one.", "The remaining notes are on the crystal's structure and ground state.", "Nearly all the compounds of At from which the hull is built are copies of like elements' compounds, so a missing competing phase is likelier than usual.", "Spin–orbit coupling, left out unless a result names it, is strong in At. In our r²SCAN tests it raised four astatides' formation energies by 0.2 eV per At atom, lowered KAtF₄'s by as much, and narrowed the astatides' gaps by up to 0.9 eV.", "Without spin–orbit coupling, the gap in r²SCAN+rVV10 of a halide of Tl or Pb is typically about 10% too narrow.", "With spin–orbit coupling a gap in r²SCAN+rVV10 is usually too narrow, so it needn't be nearer the real one than the gap without."], "caution": "Some of these results are doubtful; see the notes after them.", "structure": {"cell": {"a": 9.446, "b": 13.449, "c": 4.782}, "sites": [["Tl", "4g", 0.234, 0, 0], ["Tl", "4j", 0, 0.2424, 0.5], ["At", "2c", 0.5, 0, 0.5], ["Br", "2d", 0, 0, 0.5], ["Br", "4e", 0.25, 0.25, 0]], "relaxed_in": "r²SCAN+rVV10", "starting_structure": "a guess, made by putting other elements into another crystal's structure, with its cell estimated from like compounds, by learned potentials and a fit to DFT's volumes"}, "values": {"refractive_index_at_long_wavelengths": 2.32, "electronic_permittivity": 5.37, "refractive_index_at_589_nm": 2.5, "refractive_index_at_589_nm_by_polarisation": {"along a": 2.5, "along b": 2.49, "along c": 2.5}, "birefringence_at_long_wavelengths": 0.007, "birefringence_at_589_nm": 0.011, "abbe_number": null, "onset_of_direct_absorption_at_1_per_μm_eV": 2.57, "onset_above_band_gap_eV": 0.22, "onset_of_direct_absorption_at_10_per_μm_eV": 3.42, "direct_absorption_at_589_nm_per_μm": 0, "efficiency_of_an_ideal_solar_cell_0.5_μm_thick_by_direct_absorption_percent": 10.5}, "ground_state": {"method": "r²SCAN+rVV10", "program": "dft", "energy_above_hull_meV_per_atom": 39, "magnetic_order": "none"}, "notes_on_the_results": {"notes": ["Every transition is moved up by 0.38 eV, which makes the least direct gap 2.35 eV, as in HSE06. That is also its band gap.", "The transition across r²SCAN+rVV10's least direct gap, at Γ, is weak: its Kane energy 2|p|²/m is 0.13 eV, as a mean over polarisations (0.00 along a, 0.39 along b and 0.00 along c). The first transition at that point whose mean Kane energy is 1 eV or more lies 0.09 eV higher.", "Some polarisation reaches 1 per μm at 2.51 eV, and at 2.65 eV all of them do, a spread of 0.14 eV. By axis, it is first reached at 2.51 eV along a, 2.65 eV along b and 2.57 eV along c.", "Up to 9 eV, the mean ε₂, smoothed by 0.1 eV, has a peak of 11 at 5.0 eV.", "The mean index rises by 0.2031 from 656 to 486 nm, for an Abbe number of 7.4, which doesn't count, since the crystal absorbs at or near those wavelengths.", "Sunlight (AM1.5G) offers 8.2 mA/cm² above the band gap of 2.35 eV, of which a film 500 nm thick on a mirror, with no reflection at its front, absorbs 5.6. With only the radiative loss of a perfect absorber with that gap, a film's efficiency would be 10.5%.", "Spin–orbit coupling, which is left out, narrows the least direct gap by 0.56 eV, and may move the onsets by as much. The absorption at 589 nm could then be much stronger. A solar cell's efficiency could be far from this one."]}, "run_times": {"this_property": ["HSE06 single point with band energies (8 atoms, 45 k-points, bands at 5 k-points): 34 s on 16 vCPUs (Intel Xeon).", "r²SCAN+rVV10 single point with independent-particle optics, 2 runs (8 atoms, 54 k-points): 38 s (1 k-point for the optics, 18 empty bands) and 84 s (52 empty bands, k·p interpolation between the k-points) on 4 vCPUs.", "Together these used 17 vCPU-minutes."]}}